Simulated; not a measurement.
{"series": "Core levels after a step on GaN(10-10), with one NH₂ on each top Ga and one H on each top N: HY replaces a surface NH₂ with Y, releasing NH₃", "what_changes": "the molecule HY", "about": "These values are gathered from the members' own records, and the series may have further members that aren't given here. A pair of members is compared in the methods that have both. The methods disagree on it if two put it in opposite orders, each by more than any stated margin, and it's otherwise too close to tell if one is within that margin. Signs are counted likewise. A percentage is null where the mean size is within the margin. Agreement between methods doesn't show that they're right.", "quantities": [{"quantity": "shift from the substrate's own line, of a surface atom that the species has changed, in eV", "methods_and_checks": ["Plane-wave PAW DFT in VASP 6.6.1, as the difference of total energies with and without a core hole, corrected on a surface for the hole's periodic images. Each functional takes the same structure, which r²SCAN+rVV10 in our DFT code relaxed, mostly from a learned potential's proposal. Each element's binding energies are tied to one measured line, so the functionals' agreement on their size shows little, and it's their changes between members that test them. The runs have a frozen core, and on our test molecules r²SCAN's 2p shifts of Al, Si, P and S were on average 6 to 7% larger than all-electron PySCF's, by up to 0.6 eV, and some metals' were off by as large a share or more. A small shift whose initial- and final-state parts nearly cancel can be off by a larger one. A member with unlike atoms of an element gives the sort that its note names. Unless the quantity names an element, that atom can be of another element from one member to the next, as the one that binds comes first. Outside metals each face has its own zero, its vacuum level, so a change of binding energy between faces includes that of their potentials, and spectra wouldn't show it as it stands. Members can differ in their site and coverage, and their own records have the known errors."], "members": [{"member": "H₂S", "note": "2p3/2 of surface Ga bonded to 3 N, and to S of the species; its sort is unchecked against measurements", "r²SCAN": 0.29, "HSE06": 0.29, "PBEsol": 0.29}, {"member": "N₂H₄", "note": "2p3/2 of surface Ga bonded to 3 N, and to N of the species; its sort is unchecked against measurements", "r²SCAN": 0.1, "HSE06": 0.1, "PBEsol": 0.11}, {"member": "aniline", "note": "2p3/2 of surface Ga bonded to 3 N, and to N of the species; its sort is unchecked against measurements", "r²SCAN": 0.11, "HSE06": 0.11, "PBEsol": 0.12}], "agreement": {"margin": 0.1, "all methods": {"on_each_member's_sign": {"agree": 2, "disagree": 0, "too_close_to_tell": 1}, "on_each_pair's_order": {"agree": 2, "disagree": 0, "too_close_to_tell": 1}}, "HSE06 against r²SCAN": {"on_each_member's_sign": {"agree": 2, "disagree": 0, "too_close_to_tell": 1}, "on_each_pair's_order": {"agree": 2, "disagree": 0, "too_close_to_tell": 1}, "mean_difference": 0.0, "mean_absolute_difference_as_percent_of_the_mean_size": 0.0, "mean_absolute_difference_in_changes_between_members_as_percent_of_their_mean_size": 0.0}, "PBEsol against r²SCAN": {"on_each_member's_sign": {"agree": 2, "disagree": 0, "too_close_to_tell": 1}, "on_each_pair's_order": {"agree": 2, "disagree": 0, "too_close_to_tell": 1}, "mean_difference": 0.00667, "mean_absolute_difference_as_percent_of_the_mean_size": 4.0, "mean_absolute_difference_in_changes_between_members_as_percent_of_their_mean_size": 5.3}}}, {"quantity": "N 1s binding energy from the clean face's vacuum level, in eV", "methods_and_checks": ["Plane-wave PAW DFT in VASP 6.6.1, as the difference of total energies with and without a core hole, corrected on a surface for the hole's periodic images. Each functional takes the same structure, which r²SCAN+rVV10 in our DFT code relaxed, mostly from a learned potential's proposal. Each element's binding energies are tied to one measured line, so the functionals' agreement on their size shows little, and it's their changes between members that test them. The runs have a frozen core, and on our test molecules r²SCAN's 2p shifts of Al, Si, P and S were on average 6 to 7% larger than all-electron PySCF's, by up to 0.6 eV, and some metals' were off by as large a share or more. A small shift whose initial- and final-state parts nearly cancel can be off by a larger one. A member with unlike atoms of an element gives the sort that its note names. Unless the quantity names an element, that atom can be of another element from one member to the next, as the one that binds comes first. Outside metals each face has its own zero, its vacuum level, so a change of binding energy between faces includes that of their potentials, and spectra wouldn't show it as it stands. Members can differ in their site and coverage, and their own records have the known errors."], "members": [{"member": "N₂H₄", "note": "1s of N in H3N2, bonded to H and N, and to Ga of the surface; its sort is unchecked against measurements", "r²SCAN": 402.78, "HSE06": 402.83, "PBEsol": 402.86}, {"member": "aniline", "note": "1s of N in C6H6N, bonded to H and C, and to Ga of the surface; its sort is unchecked against measurements", "r²SCAN": 401.99, "HSE06": 402.05, "PBEsol": 402.05}], "agreement": {"margin": 0.1, "all methods": {"on_each_member's_sign": {"agree": 2, "disagree": 0}, "on_each_pair's_order": {"agree": 1, "disagree": 0}}, "HSE06 against r²SCAN": {"on_each_member's_sign": {"agree": 2, "disagree": 0}, "on_each_pair's_order": {"agree": 1, "disagree": 0}, "mean_difference": 0.055, "mean_absolute_difference_as_percent_of_the_mean_size": 0.0, "mean_absolute_difference_in_changes_between_members_as_percent_of_their_mean_size": 1.3}, "PBEsol against r²SCAN": {"on_each_member's_sign": {"agree": 2, "disagree": 0}, "on_each_pair's_order": {"agree": 1, "disagree": 0}, "mean_difference": 0.07, "mean_absolute_difference_as_percent_of_the_mean_size": 0.0, "mean_absolute_difference_in_changes_between_members_as_percent_of_their_mean_size": 2.5}}}]}